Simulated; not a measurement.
{"formula": "MnPS4", "space_group": "C2/m", "property": "magnetic moments under pressure", "method": {"name": "r²SCAN+rVV10, from cells of slightly less and more volume with the shape and atoms relaxed, at 0 K", "program": "dft", "known_error": "In our tests of r²SCAN on three strongly magnetic metals, the net moment's fall with pressure was within 12% of the measured one in two of them, but three times too small in YFe₂, and in 29 crystals whose d ln m/d ln V was 1 or more, another meta-GGA found no magnetic order in half, and typically differed by a factor of two in the rest."}, "notes": ["Its molecules, chains or layers are only weakly bound to one another, so the modulus, and any slope per GPa, is rough.", "The remaining notes are on the crystal's structure and ground state.", "Without a U, r²SCAN+rVV10 can turn an insulating sulfide or selenide with moments into a metal, as r²SCAN did GaV₄S₈ in our tests, though most such metals had no gap in HSE06 either.", "r²SCAN+rVV10 can give a metal moments that are too large, or that the real one lacks, and can choose the wrong order."], "values": {"log_moment_slope_with_log_volume": 0.42, "hydrostatic_bulk_modulus_GPa": 29.1}, "structure": {"cell": {"a": 12.614, "b": 3.287, "c": 5.768, "beta": 116.07}, "sites": [["Mn", "2a", 0, 0, 0], ["P", "2d", 0, 0.5, 0.5], ["S", "4i", 0.1142, 0, 0.7813], ["S", "4i", 0.3881, 0, 0.7165]], "relaxed_in": "r²SCAN+rVV10", "starting_structure": "a calculated one from the Alexandria database"}, "ground_state": {"method": "r²SCAN+rVV10", "program": "dft", "energy_above_hull_meV_per_atom": 85, "magnetic_order": "antiferromagnetic"}, "notes_on_the_results": {"notes": ["With 2% less and more volume (steps of 0.02 in ln V), and the shape and atoms relaxed, in the same magnetic order, the pressure changes by +0.65 and −0.52 GPa, which is a bulk modulus of 29.1 GPa. Each 1% of volume changes a by 0.67%, b by 0.09% and c by 0.08%, and the angles too.", "The integral of the spin density's size, which is 0.53 μB per atom, changes by −0.87% when squeezed and by +0.80% when stretched, so d ln m/d ln V is 0.42.", "The remaining notes are on the crystal's structure and ground state.", "Another structure of this formula, one built by analogy in space group C2/m too but 16% larger in volume, lies 67 meV per atom below the crystal."]}, "run_times": {"this_property": ["r²SCAN+rVV10 relaxation in a fixed cell, 9 runs (12 atoms, 396 k-points, spin-polarised): from 17 s (2 steps) to 28 s (3 steps) on 16 vCPUs (AMD EPYC), summing to 3.4 min."]}}